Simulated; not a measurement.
{"formula": "CaAg4Zn", "space_group": "Pmma", "property": "optical response and colour of a metal", "method": {"name": "r²SCAN", "program": "dft", "known_error": "In our tests on 21 metals, its reflectance near 633 nm missed the measured one by 4 percentage points in the median, but by 19 to 28 in copper, TiN and AuAl₂, and in an earlier test by 38 in VN."}, "notes": ["The spectrum is that of independent particles, without local fields or spin–orbit coupling. The free electrons' damping isn't calculated, but taken as 0.1 eV. The transitions between bands are smeared by 0.1 eV, and their lifetimes, which would smooth peaks and dips, are left out.", "A reflectance is a flat surface's at normal incidence, and the colour is that of its mirror reflection in daylight. They and ε are means over polarisations. The film is free-standing and has that mean ε, and the sunlight is AM1.5G. The sphere is far smaller than the wavelength, and a value for a range is a mean over photon energy.", "r²SCAN puts the filled d bands of Ag too high, so any transitions from them begin too low, in a true metal by some tenths of an eV.", "The lowest plasmon is taken as the first energy at which ε₁ rises through zero with an ε₂ under 2, or under 5 if that zero is sharp. The strongest peak of energy loss can lie far higher."], "values": {"unscreened_plasma_energy_of_free_electrons_eV": 5.26, "least_unscreened_plasma_energy_over_polarisations_eV": 4.1, "polarisation_of_plasmon_and_onset": "along a", "lowest_plasmon_eV": 7.96, "interband_onset_eV": null, "reflectance_percent": {"450 nm": 75, "550 nm": 81, "633 nm": 83, "650 nm": 83}, "permittivity_at_633_nm": {"ε1": -18, "ε2": 9.2}, "interband_ε2": {"0.5 eV": 99, "0.75 eV": 72, "1 eV": 52, "1.25 eV": 29, "1.5 eV": 18, "2 eV": 8.3, "3 eV": 3.2, "5 eV": 4.4}, "plasmonic_quality_−ε1/ε2_at_633_nm": 2.0, "colour_CIELAB": {"L*": 92, "a*": -1, "b*": 5, "C*": 5}, "sunlight_absorbed_by_an_opaque_piece_percent": 19, "daylight_through_a_10_nm_film_percent": 39, "width_of_hyperbolic_range_eV": 0.0, "absorption_of_a_small_sphere_in_water_um2_per_um3": {"400 to 700 nm": 29, "700 to 1350 nm": 2.2}, "mean_interband_ε2_from_800_to_2500_nm": 51}, "structure": {"cell": {"a": 7.994, "b": 4.051, "c": 7.276}, "sites": [["Ca", "2e", 0.25, 0, 0.3817], ["Ag", "2a", 0, 0, 0], ["Ag", "2f", 0.25, 0.5, 0.0495], ["Ag", "4j", 0.0521, 0.5, 0.6912], ["Zn", "2e", 0.25, 0, 0.7841]], "relaxed_in": "r²SCAN", "starting_structure": "a calculated one from the Alexandria database"}, "ground_state": {"method": "r²SCAN", "program": "dft", "energy_above_hull_meV_per_atom": 68, "magnetic_order": "none"}, "notes_on_the_results": {"notes": ["The free electrons' plasma energy is 5.26 eV (5.9 along a, 5.6 along b and 4.1 along c). The plasmon is given for light polarised along a, where the crystal conducts best. That polarisation's ε₁ first rises through zero at 4.13 eV, but with an ε₂ of 3.4 that is too damped to count as a plasmon. With such a loss a zero counts only if its width is under a fifth of its energy, and this one's width is 2.47 eV. The lowest zero that is sharp, or has little loss, is the plasmon at 7.96 eV. By axis, the lowest plasmons are: 7.96 eV (a zero at 4.13 eV is too damped) along a, 7.86 eV (a zero at 4.22 eV is too damped) along b and 7.86 eV (a zero at 0.58 eV is too damped) along c.", "Up to 8 eV, the mean ε₂ of the transitions between bands has a local peak of 4.5 at 4.8 eV. For light polarised along a, the ε₂ of the transitions between bands is already over 1 at 0.3 eV, the lowest energy that is looked at, so no onset is given. A clear window, in which it stays under 1 just above the plasmon, is looked for only where the plasmon lies under 5 eV.", "At 633 nm, depending on the polarisation, it reflects 85% along a, 86% along b and 78% along c, a contrast of 7 points by the unrounded values.", "Between 0.5 and 5 eV, a small sphere of it in water absorbs with its most prominent peak at 3.44 eV, where its cross-section for each volume is 131 μm² per μm³ and ε is −3.0 + 2.4i for the polarisation that absorbs most. The sphere's plasmon needs ε₁ near −3.5 and a small ε₂.", "From 4.14 eV to 4.49 eV, ε₁ is negative for one polarisation and positive for another, and that is the widest of several such stretches. But to count as hyperbolic it has to be larger in size than ε₂ in both, and no such range is 0.05 eV wide. Within that stretch it comes nearest at 4.22 eV, where ε is 0.21 + 3.6i along a, −0.01 + 3.1i along b and −0.20 + 3.3i along c."]}, "run_times": {"this_property": ["r²SCAN single point with independent-particle optics (12 atoms, 270 k-points, 135-point k-mesh for the optics, 179 bands, k·p interpolation between the k-points): 3.4 min on 4 vCPUs (Intel Xeon)."]}}